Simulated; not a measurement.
{"formula": "SrLaAgTe3", "space_group": "Pnma", "property": "Bader charges", "method": {"name": "r²SCAN+rVV10, with Bader's analysis of the density", "program": "our DFT code", "known_error": "In our tests on over 100 crystals, our DFT code's and VASP's mean charges of an element differed by 0.01 e in the median, and by about 0.3 e at most, in perchlorates, where our DFT code's match a calculation with all the electrons."}, "notes": ["Sites are numbered by element in the order of the structure's list, and are given only where an element's atoms differ by 0.05 e or more.", "A Bader charge is not an oxidation state: in a salt it's usually smaller, and in an alloy it also counts how the atoms share the space.", "Our own script averages the atoms' charges, and gives any maximum of the density on a bond between two like atoms of a non-metal or metalloid to those atoms.", "The values leave out spin–orbit coupling.", "The remaining notes are on the crystal's structure and ground state.", "r²SCAN+rVV10 puts Cu's and Ag's filled d levels too high, so such a compound's gap is typically 0.6 to 1.1 eV too narrow, and can close.", "With spin–orbit coupling a gap in r²SCAN+rVV10 is usually too narrow, so it needn't be nearer the real one than the gap without."], "caution": "The crystal's structure or ground state is in some doubt; see the notes after the results.", "values": {"mean_charges_e": {"Ag": -0.04, "Sr": 1.5, "La": 1.74, "Te": -1.07}, "charges_of_unlike_sites_e": {"Te1": -1.1, "Te2": -0.97, "Te3": -1.13}, "mean_basin_volumes_Å3": {"Ag": 22.6, "Sr": 20.6, "La": 23.8, "Te": 41.0}}, "structure": {"cell": {"a": 12.636, "b": 4.638, "c": 12.969}, "sites": [["Ag", "4c", 0.2377, 0.25, 0.2163], ["Sr", "4c", 0.3064, 0.25, 0.5099], ["La", "4c", 0.4808, 0.25, 0.8119], ["Te", "4c", 0.0384, 0.25, 0.1333], ["Te", "4c", 0.2149, 0.25, 0.8211], ["Te", "4c", 0.3949, 0.25, 0.0599]], "relaxed_in": "r²SCAN+rVV10", "starting_structure": "a calculated one from the Open Quantum Materials Database"}, "ground_state": {"method": "r²SCAN+rVV10", "program": "our DFT code", "energy_above_hull_meV_per_atom": 35, "magnetic_order": "none"}, "notes_on_the_results": {"notes": ["The remaining notes are on the crystal's structure and ground state.", "The ground state's band edges weren't searched for again with spin–orbit coupling, so its gap with that may be too wide."]}, "run_times": {"this_property": ["Our DFT code, r²SCAN+rVV10 single point with Bader charges (24 atoms, 48 k-points): 35 s on 16 vCPUs (Intel Xeon)."]}}